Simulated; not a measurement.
{"film": "amorphous InGaZnO₄", "defect": "an oxygen vacancy", "method": "Plane-wave PAW DFT in VASP 6.6.1, with the potentials In_d, Ga_d_GW, Zn, O and H, at 450 eV, in a periodic amorphous cell of about 72 metal atoms, made self-consistent at the one k-point (¼, ¼, ¼). Each run begins with a rough one in PBEsol, which in a charged cell gives a BRMIX warning, as it starts from neutral atoms. Every run is a single point at a structure that r²SCAN relaxed in our DFT code, in a cell that a learned potential had quenched. A defect's structure is a minimum from a search about one site. It needn't be the lowest there, nor its charge the stable one. The cell has one defect for about 100 O, and a uniform background cancels any charge. Its O are matched to the perfect film's by the least movement, which also names any vacant site, and a distance from the defect is from the nearest of that site and its H. r²SCAN and LAK are meta-GGAs, and HSE06 is a screened hybrid. A quadrupole coupling, as NMR sees it, is C_Q = eQV_zz/h, where V_zz is the largest principal value in size of the electric field gradient at the nucleus, with the atoms at rest and no spin. η is that tensor's asymmetry, from 0 to 1, and near 1 the sign of C_Q means little. Q is 2.85783 for ²H, −25.58 for ¹⁷O, 772 for ¹¹⁵In, 107 for ⁷¹Ga and 122 for ⁶⁷Zn, in mb (Pyykkö, Mol. Phys. 116, 1328, 2018), the last good to 8%. The cores are frozen, so their polarisation is left out. The atoms described are any H, any hydroxyl's O, the nearest metal to any H on metal and, where electrons are trapped, the nearby metal or pair of metals whose spheres gain most s electrons in r²SCAN. Beside an H, those must also match the metals that hold the electrons in our DFT code. If that leaves no O or no metal, the most changed one is added, which is that within 4 Å whose 1s level the defect moves most, up or down. In, Ga and Zn count as bonded to O within 2.65, 2.35 and 2.5 Å, and to H within 2.45, 2.2 and 2.25, and H to O within 1.3.", "film's_making": "The film is modelled by 8 cubic, periodic and stoichiometric cells of 168 atoms, with no surface and no hydrogen of their own. A learned potential cooled each from a melt, at 10 K/ps from 1,900 to 700 K, at no pressure. r²SCAN relaxed the cells to zero pressure, though a cube keeps a shear stress of about 1 GPa, and aged them: it put a vacancy (neutral, and +2) or a proton at each O, or a hydride beside each metal atom, relaxed, undid that and relaxed again, and kept any form that was over 0.04 eV lower with no O–O or metal–metal bond. A wider search can still find lower ones. A sputtered or ALD film isn't made so, and its structure may differ.", "known_errors": "Against PySCF's r²SCAN with all electrons in 11 small molecules, the gradients at In, Ga and Zn were on average 10 to 12% too small with the usual potentials, and 2 to 4% with semicore ones, which free the next s and p shells. With either they were about 4% too small at O, and 3% too large at H. In four cells of amorphous InGaZnO₄, semicore potentials raised In's by 10%, Ga's by 9% and Zn's by 4%. No value here is corrected for that. In five defects' cells with the usual potentials, a cutoff of 600 eV or four k-points moved an element's in r²SCAN by under 1% on average. No larger cell was tried, and no second code has repeated a film.", "lab_check": "Against seven measured couplings of Zn, Ga and O in crystalline oxides and hydroxides, r²SCAN's median miss was 20%, which misses our bar of 15%, LAK's 20% and HSE06's 18%. r²SCAN's were 20 to 26% too small at three Ga, 43% at the one Zn, and up to 17% too large at three O. With semicore potentials, which we tried afterwards, its median miss was 18%. We found none at In or H, or in a film.", "series": "Quadrupole couplings: oxygen vacancies in amorphous InGaZnO₄", "cell": {"name": "cell 6, site 161", "atoms_with_no_defect": "In24 Ga24 Zn24 O96", "side_Å": 12.75, "film's_density_g/cm³": 5.84}, "charge": "+2", "metals_about_the_vacant_site_in_the_perfect_film": "In2Ga", "atoms_within_4_Å_of_the_defect_or_described_below,_by_their_numbers_in_this_cell,_xyz_in_Å": "the vacant site: 0.00 0.00 0.00; Ga 28: -2.02 -0.62 -1.09; In 21: 1.99 -1.41 -0.32; O 97: -1.11 0.76 -2.07; In 22: -0.32 2.12 1.28; O 95: -2.15 0.97 0.87; O 140: -2.10 -1.65 0.44; O 126: 1.45 -0.88 -2.19; O 156: 1.77 -1.42 1.82; Ga 33: 0.67 0.59 -2.83; O 94: 0.50 -2.98 -0.18; Zn 56: -0.05 -2.57 1.66; O 78: 1.17 2.10 -1.96; O 135: 0.42 0.90 2.96; Ga 35: -2.34 -0.59 2.07; O 160: -1.43 -2.07 -2.19; O 133: 1.79 2.61 1.13; O 96: -1.02 -1.57 3.00; O 89: 3.61 -0.09 -0.13; O 150: -0.77 3.58 -0.13; In 4: -0.79 3.02 -2.11; Zn 49: 0.45 -2.39 -2.96; Ga 39: 1.88 -0.36 3.47", "nuclei": [{"nucleus": "¹⁷O of atom 97", "is": "the most changed O within 4 Å", "neighbours_(and_how_many_O_each_metal_has)": "Ga at 1.92 Å (4 O), Ga at 1.94 Å (4 O), Zn at 1.99 Å (5 O), In at 2.28 Å (6 O)", "from_the_defect_Å": 2.47, "in_the_perfect_film": "Zn at 1.89 Å (4 O), Ga at 1.92 Å (4 O), Ga at 2.09 Å (6 O), In at 2.18 Å (6 O)", "moved_from_there_Å": 0.26, "in_the_perfect_film_in_r²SCAN": {"C_Q_MHz": 2.21, "η": 0.58}, "C_Q_MHz": {"r²SCAN": -2.74, "LAK": -2.61, "HSE06": -2.86}, "η": {"r²SCAN": 0.84, "LAK": 0.86, "HSE06": 0.82}}, {"nucleus": "¹¹⁵In of atom 22", "is": "the most changed metal within 4 Å", "neighbours": "O at 2.09, 2.17, 2.19, 2.20 and 2.20 Å; nearest metal Zn at 2.89 Å", "from_the_defect_Å": 2.5, "in_the_perfect_film": "O at 2.12, 2.12, 2.19, 2.23, 2.36 and 2.43 Å; nearest metal Zn at 3.00 Å", "moved_from_there_Å": 0.39, "in_the_perfect_film_in_r²SCAN": {"C_Q_MHz": -153, "η": 0.98}, "C_Q_MHz": {"r²SCAN": 273, "LAK": 269, "HSE06": 289}, "η": {"r²SCAN": 0.48, "LAK": 0.49, "HSE06": 0.49}}], "other_atoms_within_4_Å": {"columns": "the atom (and its neighbours), its distance from the defect in Å, C_Q in MHz in the perfect film in r²SCAN, the same here in r²SCAN, LAK and HSE06, and η here in r²SCAN", "rows": ["Ga 28 (4 O, was 6 O) 2.38 12.1 -21.1 -21.2 -22.0 0.48", "In 21 (5 O, was 6 O) 2.46 175 333 328 353 0.37", "O 95 (InGa2, was InGa3) 2.52 -3.25 3.72 3.63 3.84 0.61", "O 140 (Ga2Zn, was InGa2Zn2) 2.70 1.46 -3.30 -3.19 -3.42 0.58", "O 126 (InGaZn) 2.77 -3.15 -3.90 -3.58 -4.14 0.85", "O 156 (InGa2Zn) 2.91 2.13 2.56 2.45 2.73 0.81", "Ga 33 (4 O) 2.97 18.9 23.1 23.2 24.1 0.20", "O 94 (In2Zn, was In2GaZn) 3.02 4.27 4.90 4.63 5.09 0.83", "Zn 56 (4 O, was 5 O) 3.06 24.6 30.8 31.3 31.4 0.68", "O 78 (InGa2) 3.10 4.98 4.54 4.19 4.76 0.76", "O 135 (In2GaZn) 3.13 -3.03 -3.52 -3.33 -3.68 0.75", "Ga 35 (5 O) 3.18 -7.1 5.2 5.2 5.5 0.46", "O 160 (InGaZn2) 3.34 1.46 -1.96 -1.83 -2.08 0.28", "O 133 (In2Zn) 3.36 5.69 6.03 5.74 6.22 0.46", "O 96 (In2GaZn) 3.54 3.29 3.60 3.38 3.77 0.59", "O 89 (In3) 3.61 5.23 5.16 4.79 5.42 0.34", "O 150 (In3) 3.67 4.27 4.31 3.92 4.58 0.51", "In 4 (6 O) 3.77 168 -199 -198 -211 0.89", "Zn 49 (4 O) 3.83 25.5 28.7 29.2 28.7 0.46", "Ga 39 (5 O) 3.97 11.1 -11.4 -11.5 -11.9 0.69"]}, "run_times": ["r²SCAN ground state, with core levels and field gradients, in VASP, 2 runs (167 to 168 atoms): 497 to 762 s each on 16 vCPUs (Intel Xeon).", "LAK ground state, with core levels and field gradients, in VASP (167 atoms): 689 s on 16 vCPUs (Intel Xeon).", "HSE06 ground state, with core levels and field gradients, in VASP (167 atoms): 3,109 s on 16 vCPUs (AMD EPYC)."]}